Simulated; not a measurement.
{"formula": "C14H15N5O6", "space_group": "Pc", "property": "effective masses", "method": {"name": "r²SCAN+rVV10 without spin–orbit coupling or phonons, as the bare bands' conductivity masses, averaged over each edge's carriers at 300 K", "program": "The DFT code and BoltzTraP2 26.3.1"}, "notes": ["A carrier's mass is the harmonic mean over directions.", "The distance to the next band is the least at one k-point, among the states within 0.1 eV of the edge.", "A density-of-states mass gives the effective density of states at 300 K, and can lie under the conductivity mass where a band isn't parabolic.", "Values are capped at 50 mₑ. A heavier mass is only rough, and the interpolation's noise can make it far too light.", "Coordinates of k are in the reciprocal axes of the conventional cell."], "caution": "Some of these results are doubtful; see the notes after them.", "values": {"electron_mass_mₑ": 4.0, "electron_masses_by_direction_mₑ": {"along b": 2.3, "along c": 3.2, "normal to the bc plane": "over 50"}, "electron_density_of_states_mass_mₑ": 3.8, "effective_density_of_conduction_states_at_300_K_per_cm3": 1.8e+20, "conduction_bottom_at": "Γ", "distance_to_the_next_conduction_band_eV": 0.12, "hole_mass_mₑ": 18, "hole_masses_by_direction_mₑ": {"along c": 8.7, "along b": 21, "normal to the bc plane": "over 50"}, "hole_density_of_states_mass_mₑ": 9.4, "effective_density_of_valence_states_at_300_K_per_cm3": 7.2e+20, "valence_top_at": "zone-boundary point k = (0.5, 0.5, 0)", "distance_to_the_next_valence_band_eV": 0.0}, "structure": {"cell": {"a": 15.222, "b": 6.347, "c": 8.165, "beta": 106.33}, "sites": [["C", "2a", 0, 0.0217, 0], ["C", "2a", 0.0244, 0.3609, 0.8891], ["C", "2a", 0.0521, 0.153, 0.9287], ["C", "2a", 0.0823, 0.5133, 0.8256], ["C", "2a", 0.3055, 0.399, 0.1358], ["C", "2a", 0.3079, 0.1832, 0.1387], ["C", "2a", 0.3693, 0.4596, 0.0496], ["C", "2a", 0.4063, 0.2757, 0.0069], ["C", "2a", 0.476, 0.2438, 0.9238], ["C", "2a", 0.6006, 0.1714, 0.3107], ["C", "2a", 0.6195, 0.1917, 0.7685], ["C", "2a", 0.6872, 0.0599, 0.7087], ["C", "2a", 0.9207, 0.1004, 0.0296], ["C", "2a", 0.9425, 0.4229, 0.9191], ["H", "2a", 0.0211, 0.1392, 0.5345], ["H", "2a", 0.043, 0.3525, 0.2606], ["H", "2a", 0.114, 0.0949, 0.9029], ["H", "2a", 0.1156, 0.437, 0.739], ["H", "2a", 0.1371, 0.4237, 0.4314], ["H", "2a", 0.2636, 0.4977, 0.1901], ["H", "2a", 0.3866, 0.3819, 0.5219], ["H", "2a", 0.5051, 0.3848, 0.8837], ["H", "2a", 0.5755, 0.2795, 0.6609], ["H", "2a", 0.6542, 0.3028, 0.8689], ["H", "2a", 0.7059, 0.2721, 0.1987], ["H", "2a", 0.7534, 0.4071, 0.6151], ["H", "2a", 0.8041, 0.3968, 0.0567], ["H", "2a", 0.8783, 0.0047, 0.0874], ["H", "2a", 0.9161, 0.4188, 0.3862], ["O", "2a", 0.2079, 0.116, 0.2883], ["O", "2a", 0.2668, 0.1502, 0.6856], ["O", "2a", 0.3682, 0.105, 0.0609], ["O", "2a", 0.571, 0.3355, 0.349], ["O", "2a", 0.7444, 0.1246, 0.6419], ["O", "2a", 0.7509, 0.4408, 0.0981], ["N", "2a", 0.2582, 0.0404, 0.208], ["N", "2a", 0.502, 0.0538, 0.9044], ["N", "2a", 0.5691, 0.9702, 0.3306], ["N", "2a", 0.672, 0.1458, 0.2387], ["N", "2a", 0.8922, 0.2977, 0.9885]], "relaxed_in": "r²SCAN+rVV10", "starting_structure": "a measured one from the Crystallography Open Database"}, "ground_state": {"method": "r²SCAN+rVV10", "program": "dft", "energy_above_hull_meV_per_atom": 324, "magnetic_order": "none"}, "notes_on_the_results": {"notes": ["Electrons, whose edge lies at Γ: 2.33 mₑ along b, 3.16 along c and over 19000 normal to the bc plane, with a harmonic mean of 4.02. Their density-of-states mass, with all bands and valleys, is 3.76 mₑ. At the edge's own wavevector, the next band lies 0.30 eV higher. Among the states within 0.1 eV of the edge, that vertical distance falls to about 0.12 eV.", "Holes, whose edge lies at the zone-boundary point k = (0.5, 0.5, 0): 8.70 mₑ along c, 21.1 along b and 1100 normal to the bc plane, with a harmonic mean of 18.4. Their density-of-states mass, with all bands and valleys, is 9.42 mₑ. At the edge's own wavevector, the next band lies 0.14 eV lower. Among the states within 0.1 eV of the edge, that vertical distance falls to zero.", "HSE06 puts the conduction bottom at zone-boundary point k = (0.5, 0, 0), so the electrons' masses may differ from these.", "The remaining notes are on the crystal's structure and ground state.", "Its volume ends 5% smaller than in the measured structure from which it began. The calculation leaves out thermal and zero-point expansion.", "In our tests on crystals of molecules, so narrow a gap in r²SCAN+rVV10 was typically 25 to 40% narrower than HSE06's, which may itself be too narrow."], "on_the_method": {"known_error": "We have no test on crystals of molecules or on bands as narrow as its electrons' and holes', whose masses depend strongly on the functional, and whose real carriers often hop as small polarons."}}, "run_times": {"this_property": ["r²SCAN+rVV10 single point with band energies, 6 runs (80 atoms, 12 k-points): from 9 s (bands at 2 k-points) to 7.7 min (bands at 320 k-points) on 16 vCPUs, summing to 18 min.", "BoltzTraP2, band interpolation and Boltzmann transport (80 atoms, 4 bands, 164 irreducible k-points): 3 s on 4 vCPUs (AMD EPYC).", "Together these used 4.7 vCPU-hours."]}}